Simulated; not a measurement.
{"material": "amorphous B₆₀Si₄₀ oxynitride with 15% N", "nominal_atomic_percent": {"B": 23.24, "N": 9.19, "O": 52.07, "Si": 15.5}, "how_its_cells_were_made": "The learned potential PET-MAD-S 1.6 cooled 6 melts of about 98 atoms (starting temperature 4000 to 4500 K) at 110 to 120 K/ps, with its pressure corrected to DFT's, to 45% of their starting temperature, and then to 300 K in a few ps. VASP, in r²SCAN+rVV10 without spin, then relaxed each glass's atoms and volume at 0 K. Springs kept the hot anions from pairing. So fast a quench leaves more disorder than a real glass has, and the composition may really crystallise or unmix.", "caution": "Some of these results are doubtful; see the notes after them.", "cell": "Number 6 of 6. One cell's values scatter about the glass's.", "atoms_in_the_cell": {"B": 23, "N": 9, "O": 51, "Si": 15}, "structure": {"method": "A learned potential's quench, last relaxed in r²SCAN+rVV10 by our DFT code.", "cubic_cell_side_angstrom": 10.932, "positions_angstrom": {"B": [[3.72, 9.03, 8.81], [4.5, 5.9, 5.75], [8.5, 10.71, 4.8], [10.19, 5.51, 7.18], [0.5, 1.41, 5.37], [1.31, 4.84, 9.14], [5.77, 10.24, 7.99], [3.28, 2.13, 3.95], [6.2, 10.83, 1.04], [9.63, 3.87, 2.46], [10.2, 1.48, 9.56], [5.62, 3.16, 1.15], [7.67, 3.24, 3.63], [3.88, 3.5, 6.19], [8.98, 8.53, 1.89], [7.81, 7.65, 10.13], [10.71, 7.35, 3.15], [6.65, 2.6, 5.5], [4.34, 7.86, 7.43], [6.02, 4.62, 4.38], [8.28, 9.53, 8.33], [3.21, 6.63, 9.45], [0.56, 6.77, 5.37]], "N": [[4.37, 3.25, 1.43], [5.16, 5.73, 4.44], [4.81, 9.19, 7.86], [2.89, 1.43, 2.8], [0.14, 5.01, 10.05], [10.29, 1.63, 8.12], [3.31, 7.67, 8.47], [9.02, 3.44, 3.49], [3.61, 2.82, 4.97]], "O": [[8.48, 4.2, 9.79], [6.53, 1.82, 6.58], [3.83, 4.89, 6.35], [9.53, 9.42, 1.0], [10.59, 6.66, 4.33], [0.23, 1.54, 4.05], [1.73, 7.48, 5.24], [9.49, 10.42, 3.87], [7.71, 8.71, 2.32], [3.13, 9.99, 1.41], [0.34, 0.21, 6.07], [5.92, 10.57, 2.35], [8.33, 8.59, 9.31], [9.5, 6.15, 8.17], [4.68, 7.13, 6.35], [8.64, 6.63, 10.56], [5.51, 6.48, 1.77], [6.26, 3.93, 5.57], [2.63, 9.69, 3.94], [5.21, 10.93, 0.11], [3.36, 7.22, 3.15], [9.55, 0.4, 10.1], [0.93, 7.98, 2.81], [0.81, 10.67, 2.34], [0.85, 2.53, 6.05], [5.6, 8.33, 3.72], [10.78, 2.35, 10.43], [7.28, 10.13, 4.61], [6.05, 5.2, 10.32], [8.77, 0.53, 5.9], [1.72, 3.4, 0.97], [6.83, 3.11, 0.64], [4.2, 2.8, 7.35], [7.45, 0.1, 0.57], [7.19, 2.14, 4.33], [7.13, 10.09, 7.88], [3.18, 9.87, 9.72], [10.0, 4.16, 7.03], [2.43, 5.54, 9.29], [9.61, 1.02, 1.79], [6.5, 7.72, 10.56], [9.62, 7.42, 2.34], [3.98, 6.73, 10.61], [2.91, 1.28, 0.08], [9.51, 9.88, 7.79], [0.25, 6.2, 6.55], [10.25, 4.25, 1.4], [6.72, 4.21, 3.27], [6.28, 2.91, 9.0], [1.31, 3.76, 8.29], [5.26, 0.54, 8.35]], "Si": [[9.93, 0.3, 7.02], [6.65, 9.45, 3.28], [0.31, 3.7, 0.23], [2.21, 8.11, 3.81], [6.93, 3.88, 10.09], [5.5, 6.53, 0.15], [0.15, 3.01, 7.42], [4.95, 6.92, 3.23], [10.49, 0.46, 3.04], [9.04, 0.0, 0.64], [2.39, 10.69, 2.67], [2.97, 2.39, 1.29], [5.54, 2.04, 7.84], [9.46, 5.53, 9.68], [3.61, 10.75, 0.06]]}}, "density": {"method": "The volume that VASP's r²SCAN+rVV10 gave after the learned potential's quench.", "known_error": "It was 4% from the measured density (root mean square) in 45 oxide glasses and dense films.", "g_per_cm3": 2.05}, "thermal_conductivity": {"method": "Calculated by the harmonic theory of Allen and Feldman, in r²SCAN+rVV10 without spin, by our plane-wave PAW DFT code. That relaxed the cell's atoms again at its volume, to 0.003 eV/Å, and found its force constants by perturbation theory, at 500 eV and Γ. They were interpolated to 4×4×4 wavevectors, with the long-ranged forces of the Born charges. A mode's diffusivity sums its couplings to the others by the heat flux, and we gave that sum's delta function a Gaussian's standard deviation of 1.9 meV, which is four spacings of the lower half of the modes. The modes have Bose–Einstein statistics, and the structure is frozen at every temperature. Anharmonicity, the long free paths of sound waves, any electrons' heat and a film's interfaces are left out.", "known_error": "It usually reads low, and it failed its check on films. For about 55 bulk oxide glasses at room temperature, it gave a median 0.8 of the measured value, and 0.65 to 1.1 for eight in ten. About a quarter of those were measured as diffusivities, which we multiplied by our own heat capacities. For 19 oxide and nitride films the median was 0.8 too, but that range was 0.5 to 1.6, and it predicted the changes between one laboratory's films no better than assuming none. In–Zn and In–Ga–Zn oxides read 0.45 to 0.75, and no oxide of Hf or Zr could be checked. Other temperatures are nearly unchecked, and the cold values can be much lower still, as Si₃N₄'s was at 100 K.", "cautions": ["Some of these results are doubtful; see the notes after them."], "at_300_k_w_per_m_k": 0.727, "along_x_y_and_z_at_300_k_w_per_m_k": [0.685, 0.717, 0.779], "by_temperature_w_per_m_k": {"100 K": 0.355, "150 K": 0.487, "200 K": 0.586, "250 K": 0.664, "300 K": 0.727, "400 K": 0.821, "500 K": 0.888, "600 K": 0.935}, "notes_on_the_results": {"cautions": ["In this cell, some interpolated modes away from Γ are imaginary, and are left out."]}}, "dielectric_response": {"method": "Perturbation theory in r²SCAN+rVV10 by our DFT code, on a shifted 2×2×2 mesh, with the ions' part from the harmonic modes at Γ. One soft mode can dominate that part in a cell.", "known_error": "These weren't themselves checked against measurements. In 356 oxide cells both constants were a median 2% above those of a method in VASP, whose static constant erred by about 25% against measured oxides. That one was 1.6 to 1.8 times too high for five of nine films with much La or Zr, and only 0.4 to 0.6 of the four highest measured constants, those of Nb₂O₅, SrTa₂O₆, LaLuO₃ and a bismuth borate.", "electronic_dielectric_constant": 2.32, "static_dielectric_constant": 3.9, "mean_born_charges_e": {"B": 2.15, "N": -1.84, "O": -1.61, "Si": 3.29}}, "notes_on_the_results": {"caution": ["In this cell, as last relaxed in r²SCAN+rVV10 by our DFT code, boron has only two neighbours within 2 Å at 3 of 23 sites. The learned potential's fast quench often leaves such atoms, which a real glass needn't have. In r²SCAN+rVV10, cells with them typically have a harmonic mode at 1,800 to 2,100 cm⁻¹, which cells without them lack."]}, "run_times": ["r²SCAN+rVV10 relaxation, perturbation theory with a field and Allen–Feldman sums in our DFT code (98 atoms): 398 s on 16 vCPUs (AMD EPYC)."]}